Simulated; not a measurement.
{"formula": "La3Al3Ge2", "space_group": "Cmcm", "property": "electric field gradients and quadrupole couplings", "method": {"name": "r²SCAN", "program": "dft", "known_error": "In our tests on 74 crystals, 83 quadrupole couplings of various elements lay typically 10% from the measured ones, and within 25% four times in five, though small ones can be far off."}, "notes": ["The gradients are for atoms at rest. Vzz is the tensor's principal value of largest size. A coupling is the size of eQVzz/h, for the isotope's tabulated quadrupole moment Q (Stone, IAEA, INDC(NDS)-0833, 2021). A site's number counts its element's sites in the structure's order."], "caution": "Some of these results are doubtful; see the notes after them.", "structure": {"cell": {"a": 4.206, "b": 11.803, "c": 16.437}, "sites": [["La", "4c", 0, 0.0551, 0.25], ["La", "8f", 0, 0.3492, 0.0898], ["Al", "4c", 0, 0.7828, 0.25], ["Al", "8f", 0, 0.0648, 0.0595], ["Ge", "8f", 0, 0.3556, 0.6203]], "relaxed_in": "r²SCAN", "starting_structure": "a calculated one from the Alexandria database"}, "values": {"sites": {"La1": {"Vzz_1e21_V_per_m2": -6.06, "asymmetry": 0.06, "isotope": "139La", "quadrupole_coupling_size_MHz": 30.2, "highest_NQR_line_MHz": 6.47}, "La2": {"Vzz_1e21_V_per_m2": -6.23, "asymmetry": 0.9, "isotope": "139La", "quadrupole_coupling_size_MHz": 31.0, "highest_NQR_line_MHz": 6.07}, "Al1": {"Vzz_1e21_V_per_m2": -1.05, "asymmetry": 0.46, "Vzz_axis": "along b", "isotope": "27Al", "quadrupole_coupling_size_MHz": 3.74, "highest_NQR_line_MHz": 1.08}, "Al2": {"Vzz_1e21_V_per_m2": 1.13, "asymmetry": 0.86, "Vzz_axis": "along a", "isotope": "27Al", "quadrupole_coupling_size_MHz": 4.01, "highest_NQR_line_MHz": 1.08}, "Ge": {"Vzz_1e21_V_per_m2": 5.63, "asymmetry": 0.83, "isotope": "73Ge", "quadrupole_coupling_size_MHz": 26.7, "highest_NQR_line_MHz": 4.19}}}, "ground_state": {"method": "r²SCAN", "program": "dft", "energy_above_hull_meV_per_atom": 68, "magnetic_order": "none"}, "notes_on_the_results": {"notes": ["By Löwdin's projections, Al1's p orbital along the axis of Vzz holds 0.74 electrons, and the two across it 0.70 each on average; Al2's p orbital along the axis of Vzz holds 0.66 electrons, and the two across it 0.80 each on average. These counts move charge from anions to cations, so they compare only between sites with like neighbours, and to about 0.03 electron. In our tests an imbalance of under 0.2 electron followed the gradient poorly.", "At La1, La2 and Ge, a coarser mesh of k-points may change the gradient by up to a quarter, or by 0.04 × 10²¹ V/m² where it is small.", "Where the asymmetry is near 1, Vzz's sign and axis say little."]}, "run_times": {"this_property": ["r²SCAN single point with electric field gradients, 2 runs (16 atoms): 11 s (216 k-points) and 20 s (480 k-points) on 16 vCPUs (AMD EPYC).", "r²SCAN single point (16 atoms, 216 k-points): 18 s on 16 vCPUs (AMD EPYC).", "Together these used 13 vCPU-minutes."]}}